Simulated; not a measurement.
{"formula": "P3N5", "space_group": "Imm2", "property": "electronic permittivity and Born charges", "method": {"name": "HSE06 perturbation theory, with the ions held, on the structure from r²SCAN", "program": "dft", "known_error": "In our tests of HSE06 on 19 crystals without moments, the electronic permittivity was typically 2% from the measured one, and at worst 35% too low."}, "notes": ["The indices and the reflectance, at normal incidence, hold well below the gap and above the vibrations, and the polarisability is by Clausius and Mossotti's relation. A single permittivity is a mean over directions, and the single index and the reflectance follow from the mean electronic permittivity. The principal indices are listed lowest first, and the birefringence is their spread.", "Tensors have x along a and y in the plane of a and b, and a Born tensor is that of the atom at its site's listed position, with a row for each direction of the field. An element's sites are numbered in the structure's order.", "The structure's stability wasn't tested in HSE06.", "The remaining notes are on the crystal's structure and ground state.", "The measured crystal that matches it was made under high pressure, and may be only metastable at normal pressure.", "A real form can lie above another if it is made at high pressure or temperature. DFT can also misrank two forms, as r²SCAN puts rutile above anatase, and hcp Co above bcc.", "The gap in r²SCAN is typically 20 to 30% too narrow, by our tests."], "structure": {"cell": {"a": 2.616, "b": 12.933, "c": 4.433}, "sites": [["P", "2a", 0, 0, 0], ["P", "4d", 0, 0.3176, 0.1532], ["N", "2b", 0, 0.5, 0.6971], ["N", "4d", 0, 0.1039, 0.7769], ["N", "4d", 0, 0.2249, 0.427]], "relaxed_in": "r²SCAN", "starting_structure": "a measured one from the Crystallography Open Database"}, "values": {"electronic_permittivity": 4.65, "refractive_index": 2.16, "principal_refractive_indices": [2.067, 2.142, 2.258], "birefringence": 0.191, "reflectance_below_the_gap": 0.134, "electronic_polarisability_Å3_per_formula_unit": 9.83, "electronic_permittivity_tensor": [[5.1, 0, 0], [0, 4.59, 0], [0, 0, 4.27]], "born_charges_e": [{"site": "P1", "mean": 3.83, "tensor": [[4.28, 0, 0], [0, 4.67, 0], [0, 0, 2.54]]}, {"site": "P2", "mean": 4.17, "tensor": [[5.09, 0, 0], [0, 3.63, 0.28], [0, -0.4, 3.79]]}, {"site": "N1", "mean": -2.21, "tensor": [[-3.11, 0, 0], [0, -1.88, 0], [0, 0, -1.63]]}, {"site": "N2", "mean": -2.53, "tensor": [[-2.8, 0, 0], [0, -3.08, 1.07], [0, 0.44, -1.72]]}, {"site": "N3", "mean": -2.44, "tensor": [[-2.87, 0, 0], [0, -1.94, 0.74], [0, 0.65, -2.52]]}]}, "ground_state": {"method": "r²SCAN", "program": "dft", "energy_above_hull_meV_per_atom": 88, "magnetic_order": "none"}, "notes_on_the_results": {"notes": ["The remaining notes are on the crystal's structure and ground state.", "The crystal lies 88 meV per atom above another structure of this formula, one from the Materials Project in space group C2/c."]}, "run_times": {"this_property": ["HSE06 single point (8 atoms, 36 k-points): 6 s on 16 vCPUs (AMD EPYC).", "HSE06 DFPT permittivity and Born charges with their ground state (8 atoms, 36 k-points, further k-points of its own for the field's response): 24 s on 16 vCPUs (AMD EPYC).", "Together these used 8.0 vCPU-minutes."]}}